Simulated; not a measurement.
{"formula": "Hf3Zr2", "space_group": "Cmcm", "property": "relaxed structure and formation energy", "method": {"name": "r²SCAN", "program": "dft", "known_error": "On alloys and other crystals with few anions or none in our tests, it missed measured formation enthalpies by 0.05 eV per atom and volumes by 1.5% on average. Its competing phases and elements may have used any of our builds. Put on one zero, their energies agreed within 0.13 meV per atom in nine of ten, but about one magnetic run in fifty ended in another state."}, "notes": ["A learned potential took the relaxation's first steps, and DFT finished it. No distortion of lower symmetry was looked for, except any that an order of spins or orbitals brings, so the crystal may be unstable against one.", "The values with spin–orbit coupling rest on a further run, with no atom moved. All the others leave it out.", "The hull is built from a list of measured and predicted phases of these elements, in the same method. Most of those were relaxed by a learned potential and then loosely by DFT, which in a few left the potential's cell as it was.", "In our tests the cohesive energies of 22 transition metals missed by 0.4 eV per atom on average, and a compound carries its elements' errors in proportion.", "The states at the Fermi level are averaged over about 0.1 eV.", "A label such as Hf1 counts that element's sites, in the structure's order.", "The formation energy is relative to hcp Hf and ω-Zr (lower in r²SCAN than its usual form).", "Our list of phases has no other structure of this formula, so none was compared."], "structure": {"cell": {"a": 16.109, "b": 5.57, "c": 5.085}, "sites": [["Hf", "4c", 0, 0.1654, 0.25], ["Hf", "8g", 0.2013, 0.165, 0.25], ["Zr", "8g", 0.1004, 0.6696, 0.25]], "relaxed_in": "r²SCAN", "before_relaxation": {"source": "a calculated one from the Alexandria database", "space_group": "Cmcm", "cell": {"a": 16.064, "b": 5.565, "c": 5.099}, "sites": [["Hf", "4c", 0, 0.1661, 0.25], ["Hf", "8g", 0.2009, 0.1652, 0.25], ["Zr", "8g", 0.1004, 0.6683, 0.25]]}}, "values": {"formation_energy_eV_per_atom": 0.008, "energy_above_hull_meV_per_atom": 26, "cohesive_energy_eV_per_atom": 6.09, "band_gap_eV": 0.0, "states_at_fermi_level_per_eV_per_atom": 0.68, "unenhanced_sommerfeld_coefficient_mJ_per_K2_per_mol_of_atoms": 1.6, "density_g_per_cm3": 10.45, "volume_Å3_per_atom": 22.81, "magnetic_order": "none", "formation_energy_with_spin_orbit_eV_per_atom": 0.006, "band_gap_with_spin_orbit_eV": 0.0, "states_at_fermi_level_with_spin_orbit_per_eV_per_atom": 0.69, "dimensions_of_bonding": 3, "is_polar": false, "nearest_neighbours_Å": {"Hf–Hf": 3.13, "Hf–Zr": 3.15}, "neighbours": {"Hf1": "4 Hf (2 at 3.14 and 2 at 3.24 Å) and 8 Zr (4 at 3.15, 2 at 3.20 and 2 at 3.24 Å) [anticuboctahedron]", "Hf2": "7 Hf at 3.13 to 3.24 Å and 5 Zr at 3.15 to 3.25 Å [anticuboctahedron]", "Zr": "9 Hf at 3.15 to 3.25 Å and 3 Zr (2 at 3.17 and 1 at 3.23 Å) [anticuboctahedron]"}, "lowest_mixture_of_other_formulas": [{"formula": "HfZr2", "space_group": "P6/mmm", "share_of_atoms": 0.6, "formation_energy_eV_per_atom": -0.03, "structure_is_from": "OQMD"}, {"formula": "Hf", "share_of_atoms": 0.4}], "energy_above_that_mixture_meV_per_atom": 26}, "notes_on_the_results": {"notes": ["The relaxed crystal is itself among the listed phases, one from Alexandria.", "No lower state came from starting with parallel or opposed spins."]}, "run_times": {"relaxation_and_ground_state": ["The learned potential PET-MAD, first guess at the structure, which DFT may not use (10 atoms): 11 s on 4 vCPUs (Intel Xeon).", "r²SCAN single point, 9 runs (10 atoms): from 14 s (160 k-points, light settings) to 40 s (160 k-points, spin-polarised, light settings) on 4 vCPUs (AMD EPYC), summing to 3.6 min.", "r²SCAN single point, 3 runs (spin-polarised, light settings): from 13 s (10 atoms, 160 k-points) to 36 s (20 atoms, 96 k-points) on 16 vCPUs (AMD EPYC), summing to 71 s.", "r²SCAN relaxation, 2 runs (10 atoms, 4 steps): 12 s (200 k-points) and 23 s (378 k-points) on 16 vCPUs (AMD EPYC).", "r²SCAN single point with band energies (10 atoms, 192 k-points, bands at 178 k-points): 19 s on 16 vCPUs (AMD EPYC).", "r²SCAN single point with density of states (10 atoms, 100 k-points, 800-point k-mesh for the density of states): 8 s on 16 vCPUs (AMD EPYC).", "r²SCAN+SOC single point with density of states (10 atoms, 100 k-points, 800-point k-mesh for the density of states): 55 s on 16 vCPUs (AMD EPYC).", "Together these used 65 vCPU-minutes."]}}